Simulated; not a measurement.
{"formula": "Sr2SnS3", "space_group": "C2/c", "property": "refractive index and optical absorption", "method": {"name": "r²SCAN+rVV10 by independent particles, moved to HSE06's gap, without excitons, local fields, phonons or spin–orbit coupling", "program": "dft", "known_error": "In our tests on 54 crystals with direct gaps over 1.2 eV, it missed the refractive index measured below the gap by 3% on average, while Abbe numbers were about a quarter too high, and absorption near the edge was often only half the measured."}, "notes": ["The onsets share the error of HSE06's gap. In our tests on 150 semiconductors to which it gave 1 to 4 eV, HSE06 missed the measured gap by 0.3 eV on average, and was up to about 1 eV too narrow in ionic ones.", "Coordinates of k are in the reciprocal axes of the conventional cell.", "The remaining notes are on the crystal's structure and ground state.", "The gap in r²SCAN+rVV10 is typically 20 to 30% too narrow, by our tests."], "structure": {"cell": {"a": 13.337, "b": 5.998, "c": 8.417, "beta": 108.39}, "sites": [["Sr", "8f", 0.1659, -0.0001, 0.083], ["Sn", "4e", 0, 0.4942, 0.25], ["S", "4e", 0, 0.06, 0.25], ["S", "8f", 0.1665, 0.4995, 0.0833]], "relaxed_in": "r²SCAN+rVV10", "starting_structure": "a calculated one from the Alexandria database"}, "values": {"refractive_index_at_long_wavelengths": 2.53, "electronic_permittivity": 6.42, "refractive_index_at_589_nm": 2.82, "refractive_index_at_589_nm_by_polarisation": {"nearly perpendicular to the bc plane": 2.68, "at 6° from c": 2.68, "along b": 3.08}, "birefringence_at_long_wavelengths": 0.141, "birefringence_at_589_nm": 0.398, "abbe_number": null, "onset_of_direct_absorption_at_1_per_μm_eV": 2.65, "onset_above_band_gap_eV": 0.08, "onset_of_direct_absorption_at_10_per_μm_eV": 2.75, "direct_absorption_at_589_nm_per_μm": 0, "efficiency_of_an_ideal_solar_cell_0.5_μm_thick_by_direct_absorption_percent": 9.6}, "ground_state": {"method": "r²SCAN+rVV10", "program": "dft", "energy_above_hull_meV_per_atom": 43, "magnetic_order": "none"}, "notes_on_the_results": {"notes": ["Every transition is moved up by 0.37 eV, which makes the least direct gap 2.61 eV, as in HSE06. The band gap in HSE06 is 2.57 eV, and without phonons nothing is absorbed between the two.", "The transition across r²SCAN+rVV10's least direct gap, at the zone-boundary point k = (0.5, 0.5, 0), is forbidden or nearly so: its Kane energy 2|p|²/m is under 0.01 eV. The first transition at that point whose mean Kane energy is 1 eV or more lies 0.11 eV higher.", "Some polarisation reaches 1 per μm at 2.63 eV, and at 3.29 eV all of them do, a spread of 0.66 eV. The first polarisation lies along b and the last along c, 90° apart.", "Up to 10 eV, the mean ε₂, smoothed by 0.1 eV, has peaks of 6.8 at 2.9 eV and 13 at 5.3 eV.", "The mean index rises by 0.4377 from 656 to 486 nm, for an Abbe number of 4.2, which doesn't count, since the crystal absorbs at or near those wavelengths.", "Sunlight (AM1.5G) offers 5.4 mA/cm² above the band gap of 2.57 eV, of which a film 500 nm thick on a mirror, with no reflection at its front, absorbs 4.6. With only the radiative loss of a perfect absorber with that gap, a film's efficiency would be 9.6%."]}, "run_times": {"this_property": ["HSE06 single point with band energies (12 atoms, 36 k-points, bands at 3 k-points): 32 s on 16 vCPUs (Intel Xeon).", "r²SCAN+rVV10 single point with independent-particle optics (12 atoms, 72 k-points, 36-point k-mesh for the optics, 130 bands, k·p interpolation between the k-points): 2.0 min on 4 vCPUs (Intel Xeon).", "r²SCAN+rVV10 single point with independent-particle optics (12 atoms, 72 k-points, 1 k-point for the optics, 42 empty bands): 48 s on 4 vCPUs (Intel Xeon).", "Together these used 20 vCPU-minutes."]}}